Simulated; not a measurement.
{"formula": "SrP3N6H", "space_group": "P2_1/c", "property": "band gap", "method": {"name": "HSE06, without phonons or spin–orbit coupling, but for the values that name the coupling", "program": "dft", "known_error": "In our tests on crystals other than halides to which it gave 4 to 6 eV, HSE06 missed 14 measured band gaps by 0.4 eV on average, nearly always too narrow, and 28 edges of absorption by as much, either way."}, "notes": ["HSE06's band edges were sought on its k-mesh, at points where the ground state's bands lie at or near their edges, and where its own levels pointed to a narrower gap. So a place that symmetry doesn't fix is usually taken from those bands, and is only rough.", "Coordinates of k are in the reciprocal axes of the conventional cell."], "values": {"band_gap_eV": 5.86, "gap_type": "indirect, but nearly direct", "valence_top_at": "zone-boundary point k = (0.5, 0, 0)", "conduction_bottom_at": "near k = (0.01, 0, −0.16)", "least_direct_gap_eV": 5.88, "least_direct_gap_at": "Γ", "band_gap_with_spin_orbit_eV": 5.86}, "structure": {"cell": {"a": 5.035, "b": 8.188, "c": 12.733, "beta": 101.86}, "sites": [["Sr", "4e", 0.145, 0.0939, 0.3625], ["P", "4e", 0.2704, 0.7225, 0.47], ["P", "4e", 0.2952, 0.2263, 0.6383], ["P", "4e", 0.455, 0.051, 0.8418], ["N", "4e", 0.0287, 0.2026, 0.5416], ["N", "4e", 0.2409, 0.1119, 0.7362], ["N", "4e", 0.2447, 0.5375, 0.4123], ["N", "4e", 0.3288, 0.084, 0.1778], ["N", "4e", 0.406, 0.712, 0.5966], ["N", "4e", 0.4467, 0.6618, 0.9074], ["H", "4e", 0.0449, 0.505, 0.3877]], "relaxed_in": "r²SCAN", "starting_structure": "a calculated one from the Open Quantum Materials Database"}, "ground_state": {"method": "r²SCAN", "program": "dft", "energy_above_hull_meV_per_atom": 0, "band_gap_eV": 4.98, "magnetic_order": "none"}, "notes_on_the_results": {"notes": ["Spin–orbit coupling doesn't change the gap in r²SCAN on this structure, and so is taken not to change HSE06's."]}, "run_times": {"this_property": ["HSE06 single point with band energies (44 atoms, 16 k-points, bands at 5 k-points): 60 s on 16 vCPUs (Intel Xeon).", "r²SCAN+SOC single point with band energies (44 atoms, 24 k-points, with a search for the band edges over many further k-points): 66 s on 16 vCPUs (Intel Xeon).", "Together these used 34 vCPU-minutes.", "Of these, the runs added for a study of the band edges with spin–orbit coupling (methods run: r²SCAN+SOC) used 18 vCPU-minutes.", "A calculation may also rest on runs that weren't added for it."]}}